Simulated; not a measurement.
{"material": "amorphous Si₁₁S₅₀Te₃₉", "nominal_atomic_percent": {"S": 50.0, "Si": 11.0, "Te": 39.0}, "how_its_cells_were_made": "A learned potential (a NEP) cooled 6 melts of about 100 atoms (starting temperature 1200 K) at 0.7 K/ps, under 0.3 GPa, and another, PET-MAD, annealed them. VASP, in r²SCAN+rVV10 without spin, then relaxed each glass's atoms and volume at 0 K. The melts were cooled under a load, which was chosen to bring six trial glasses near their measured densities. So fast a quench leaves more disorder than a real glass has, and the composition may really crystallise or unmix.", "cell": "Number 3 of 5. One cell's values scatter about the glass's.", "atoms_in_the_cell": {"S": 50, "Si": 11, "Te": 39}, "structure": {"method": "A learned potential's quench, last relaxed in r²SCAN+rVV10 by our DFT code.", "cubic_cell_side_angstrom": 14.555, "positions_angstrom": {"S": [[0.32, 11.57, 7.46], [10.11, 13.72, 0.97], [10.47, 8.74, 7.03], [13.61, 7.82, 1.75], [7.61, 7.76, 8.32], [10.59, 4.49, 2.07], [4.94, 13.69, 5.46], [9.34, 3.08, 14.1], [6.18, 13.44, 9.11], [7.59, 12.65, 12.2], [7.28, 3.96, 2.1], [1.26, 13.07, 8.48], [3.38, 0.34, 5.91], [6.99, 4.64, 3.97], [7.92, 12.69, 6.01], [6.0, 7.93, 13.48], [10.39, 2.5, 2.76], [2.64, 8.74, 0.35], [10.89, 14.07, 4.91], [1.8, 10.34, 6.72], [13.46, 1.55, 4.18], [13.37, 12.62, 2.81], [12.91, 4.37, 11.62], [6.47, 7.03, 6.78], [11.01, 2.8, 6.31], [8.19, 10.82, 0.35], [8.83, 9.22, 11.82], [4.2, 2.47, 1.22], [14.51, 12.52, 11.92], [5.63, 10.31, 10.72], [12.13, 1.23, 13.21], [9.28, 0.26, 8.07], [11.54, 10.37, 1.34], [12.31, 4.59, 1.07], [10.94, 11.52, 12.68], [12.31, 6.16, 5.38], [0.35, 7.27, 11.84], [9.24, 11.32, 3.43], [9.96, 7.9, 3.5], [3.36, 6.65, 9.71], [12.05, 5.84, 10.45], [8.71, 11.37, 9.13], [7.99, 1.45, 4.95], [8.54, 1.67, 12.9], [12.25, 9.84, 4.79], [12.2, 9.23, 10.28], [13.08, 0.23, 7.48], [8.87, 4.87, 4.9], [9.56, 7.2, 8.08], [11.81, 8.03, 13.28]], "Si": [[8.85, 11.07, 12.9], [12.87, 7.56, 11.48], [11.29, 7.93, 5.21], [8.03, 13.08, 8.09], [10.96, 9.5, 11.99], [7.0, 11.86, 10.31], [9.85, 11.68, 1.42], [12.12, 1.05, 5.75], [9.6, 2.87, 4.71], [9.09, 14.47, 5.96], [10.78, 9.85, 3.27]], "Te": [[0.18, 14.02, 4.16], [2.28, 8.82, 10.13], [0.37, 2.28, 0.93], [5.99, 3.98, 11.63], [0.35, 6.67, 6.93], [6.05, 1.31, 0.22], [0.76, 1.74, 10.44], [6.94, 3.7, 7.86], [3.75, 7.43, 13.17], [1.91, 3.54, 4.68], [2.05, 7.23, 4.09], [8.95, 5.38, 13.36], [2.73, 11.18, 4.55], [14.03, 5.74, 2.6], [4.45, 11.61, 1.67], [4.23, 6.44, 2.4], [0.36, 3.92, 6.93], [0.71, 4.56, 10.91], [1.38, 4.8, 0.65], [12.6, 13.94, 0.55], [0.71, 14.33, 13.33], [1.16, 10.27, 13.68], [1.99, 12.03, 10.56], [2.53, 0.9, 2.2], [3.13, 6.74, 7.3], [1.76, 12.5, 0.81], [8.29, 4.48, 10.07], [4.26, 2.64, 5.67], [6.52, 5.71, 0.31], [5.48, 13.78, 3.01], [12.75, 1.89, 9.24], [4.67, 3.07, 9.44], [3.24, 2.5, 12.26], [5.6, 9.0, 5.5], [10.56, 0.91, 11.53], [4.65, 0.17, 12.67], [4.15, 10.42, 8.73], [0.92, 9.52, 3.1], [6.19, 8.36, 2.93]]}}, "density": {"method": "The volume that VASP's r²SCAN+rVV10 gave after the learned potential's quench.", "known_error": "It was about 4% under the measured density in 32 chalcogenide glasses and films.", "g_per_cm3": 3.71}, "thermal_conductivity": {"method": "Calculated by the harmonic theory of Allen and Feldman, in r²SCAN+rVV10 without spin, by our plane-wave PAW DFT code. That relaxed the cell's atoms again at its volume, to 0.003 eV/Å, and found its force constants by perturbation theory, at 300 eV and Γ. They were interpolated to 4×4×4 wavevectors. The long-ranged forces of the Born charges are left out in this cell, where the filled and empty levels at that k-point, which may be a defect's, lie within 0.5 eV, and the levels there are smeared by 0.05 eV. A mode's diffusivity sums its couplings to the others by the heat flux, and we gave that sum's delta function a Gaussian's standard deviation of 0.47 meV, which is four spacings of the lower half of the modes. The modes have Bose–Einstein statistics, and the structure is frozen at every temperature. Anharmonicity, the long free paths of sound waves, any electrons' heat and a film's interfaces are left out.", "known_error": "It usually reads low, and it failed its check on changes. For about 35 chalcogenide glasses and films at room temperature, it gave a median of about 0.75 of the measured value, and 0.6 to 1.15 for eight in ten. Most bulk selenides read about 0.7, as did Ge₂Sb₂Te₅, the best-measured film, while one laboratory's films and two Te-rich glasses mostly read high. It followed the changes among bulk Ge–Ga–Se glasses, but among like tellurides it did worse than assuming none. Other temperatures are unchecked, and many such glasses soften or crystallise below 600 K.", "cautions": ["Some of these results are doubtful; see the notes after them."], "at_300_k_w_per_m_k": 0.137, "along_x_y_and_z_at_300_k_w_per_m_k": [0.129, 0.131, 0.151], "by_temperature_w_per_m_k": {"100 K": 0.123, "150 K": 0.131, "200 K": 0.134, "250 K": 0.136, "300 K": 0.137, "400 K": 0.138, "500 K": 0.139, "600 K": 0.139}, "notes_on_the_results": {"cautions": ["In this cell, some interpolated modes away from Γ are imaginary, and are left out."]}}, "notes_on_the_results": {"remarks": ["One melt gave no relaxation. The relaxation stalled."]}, "run_times": ["r²SCAN+rVV10 relaxation, perturbation theory and Allen–Feldman sums in our DFT code (100 atoms): 651 s on 16 vCPUs (AMD EPYC)."]}